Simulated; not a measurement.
{"material": "amorphous Be₂Pr₂O₅ on GaN", "family": "amorphous insulators on GaN and silicon carbide", "design": {"channel": "GaN", "host": "Pr", "guest": "Be", "share": 0.5, "nitrogen": 0}, "what": "one periodic stack of amorphous Be₂Pr₂O₅ and GaN(0001), with two interfaces", "formula": "Be26Ga120Pr26H18N120O74", "method": "Quenched from the melt with the learned potential PET-MAD, and partly relaxed in r²SCAN (our DFT code) with the channel's inner planes held. The barriers use this stack's line-up, HSE06 edges for the channel, and dielectric-dependent PBE0 edges for the vibrating glass. The channel is two mirrored halves, whose backs are capped with hydrogen and face each other across a gap.", "check_against_measurements": {"summary": "Barriers for holes were compared with 18 photoemission values from three groups, mostly of simple oxides on GaN. A change of insulator within one group's values was 0.63 eV off, against 1.03 eV for predicting no change, but among the metal oxides alone it was hardly better than predicting no change. Barriers for electrons failed the same check (1.6 eV off, no better than no change), and oxynitrides, the interface's own dipole and the other properties are unchecked.", "properties": {"barrier for holes": {"bar": "missed, with an error in a change of 0.63 eV, where 0.5 was allowed and predicting no change gives 1.03", "least_change_taken_as_resolved": "0.65 eV"}}, "failed": {"barrier for electrons": "an error in a change of 1.63 eV, against a bar of 0.50 and 1.60 for predicting no change"}}, "known_limit": "Against 12 measured cases on GaN and SiC, ten of this method's conduction edges were within about 0.8 eV, as often high as low. MgO's was about 3 eV too low, and that of an oxide of Al and Ti 1.5 eV too high. So a change in the barrier for electrons between insulators was no better than predicting none. Where our DFT code holds a lanthanide's 4f shell in the core, it uses pslibrary's PAW files with an added f projector. That projector was set by agreement with VASP, so a repeat in VASP isn't wholly independent.", "caveats": ["The learned potential treated Pr as La. DFT has Pr with its 4f shell in the core, so the edges leave out any 4f levels.", "By our own rule, a cell is partly crystallised if its cations' strongest Bragg peak is over half a perfect crystal's. Glassy ones have 0.15 to 0.4 of it, and some lie between.", "The hybrid's gaps of these glasses can miss those of real films by about 2 eV either way. Silica's is 9.9 eV against a measured 8.9 (Afanas'ev and Stesmans, 2000), and MgO's barriers on GaN are 2.3 eV for holes and 0.1 for electrons, against a measured 1.2 and 2.8 (Supardan and colleagues, 2019)."], "quench_ps": 13.8, "partly_crystallised": false, "strongest_bragg_peak_of_the_cations": 0.169, "barriers_ev": {"electrons": 0.999, "holes": 1.778}, "r2scan_gap_at_one_k_point_ev": 2.364, "largest_force_left_ev_angstrom": 0.12, "structure_from_learned_potential": {"lattice_angstrom": [[9.567, 5.524, 0.0], [-9.567, 5.524, 0.0], [0.0, 0.0, 46.288]], "sites_fractional": [["Ga", 0.0009, 0.4999, 0.6028], ["Ga", 0.1652, 0.8266, 0.6052], ["Ga", 0.9968, 0.9923, 0.606], ["Ga", 0.1653, 0.3324, 0.6075], ["Ga", 0.3403, 0.6686, 0.6039], ["Ga", 0.3327, 0.1608, 0.6096], ["Ga", 0.496, 0.4972, 0.6068], ["Ga", 0.6679, 0.8316, 0.6067], ["Ga", 0.5029, 0.9963, 0.6045], ["Ga", 0.6727, 0.3231, 0.6058], ["Ga", 0.8266, 0.6556, 0.6083], ["Ga", 0.8332, 0.1606, 0.6038], ["N", 0.171, 0.6649, 0.5908], ["N", 0.3335, 0.9969, 0.5933], ["N", 0.1671, 0.1631, 0.5943], ["N", 0.3307, 0.4955, 0.5919], ["N", 0.5063, 0.8343, 0.5905], ["N", 0.5022, 0.328, 0.5949], ["N", 0.6643, 0.6632, 0.5933], ["N", 0.8339, 0.9948, 0.5913], ["N", 0.6672, 0.1601, 0.5904], ["N", 0.83, 0.4949, 0.5917], ["N", 0.9957, 0.8241, 0.5933], ["N", 0.999, 0.3297, 0.592], ["Ga", 0.1678, 0.667, 0.5492], ["Ga", 0.3335, 0.0002, 0.5505], ["Ga", 0.1671, 0.1664, 0.5511], ["Ga", 0.3329, 0.499, 0.55], ["Ga", 0.5016, 0.8338, 0.5492], ["Ga", 0.5, 0.3321, 0.5513], ["Ga", 0.6664, 0.6663, 0.5507], ["Ga", 0.833, 0.9987, 0.5496], ["Ga", 0.6667, 0.1661, 0.549], ["Ga", 0.8323, 0.4998, 0.5498], ["Ga", 0.9988, 0.8316, 0.5506], ["Ga", 0.0005, 0.3326, 0.5498], ["N", 0.0, 0.5, 0.5362], ["N", 0.1667, 0.8333, 0.5362], ["N", 0.0, 0.0, 0.5362], ["N", 0.1667, 0.3333, 0.5362], ["N", 0.3333, 0.6667, 0.5362], ["N", 0.3333, 0.1667, 0.5362], ["N", 0.5, 0.5, 0.5362], ["N", 0.6667, 0.8333, 0.5362], ["N", 0.5, 0.0, 0.5362], ["N", 0.6667, 0.3333, 0.5362], ["N", 0.8333, 0.6667, 0.5362], ["N", 0.8333, 0.1667, 0.5362], ["Ga", 0.0, 0.5, 0.4939], ["Ga", 0.1667, 0.8333, 0.4939], ["Ga", 0.0, 0.0, 0.4939], ["Ga", 0.1667, 0.3333, 0.4939], ["Ga", 0.3333, 0.6667, 0.4939], ["Ga", 0.3333, 0.1667, 0.4939], ["Ga", 0.5, 0.5, 0.4939], ["Ga", 0.6667, 0.8333, 0.4939], ["Ga", 0.5, 0.0, 0.4939], ["Ga", 0.6667, 0.3333, 0.4939], ["Ga", 0.8333, 0.6667, 0.4939], ["Ga", 0.8333, 0.1667, 0.4939], ["N", 0.1667, 0.6667, 0.4801], ["N", 0.3333, 1.0, 0.4801], ["N", 0.1667, 0.1667, 0.4801], ["N", 0.3333, 0.5, 0.4801], ["N", 0.5, 0.8333, 0.4801], ["N", 0.5, 0.3333, 0.4801], ["N", 0.6667, 0.6667, 0.4801], ["N", 0.8333, 1.0, 0.4801], ["N", 0.6667, 0.1667, 0.4801], ["N", 0.8333, 0.5, 0.4801], ["N", 0.0, 0.8333, 0.4801], ["N", 1.0, 0.3333, 0.4801], ["Ga", 0.1667, 0.6667, 0.4378], ["Ga", 0.3333, 1.0, 0.4378], ["Ga", 0.1667, 0.1667, 0.4378], ["Ga", 0.3333, 0.5, 0.4378], ["Ga", 0.5, 0.8333, 0.4378], ["Ga", 0.5, 0.3333, 0.4378], ["Ga", 0.6667, 0.6667, 0.4378], ["Ga", 0.8333, 1.0, 0.4378], ["Ga", 0.6667, 0.1667, 0.4378], ["Ga", 0.8333, 0.5, 0.4378], ["Ga", 0.0, 0.8333, 0.4378], ["Ga", 1.0, 0.3333, 0.4378], ["N", 0.0, 0.5, 0.424], ["N", 0.1667, 0.8333, 0.424], ["N", 0.0, 0.0, 0.424], ["N", 0.1667, 0.3333, 0.424], ["N", 0.3333, 0.6667, 0.424], ["N", 0.3333, 0.1667, 0.424], ["N", 0.5, 0.5, 0.424], ["N", 0.6667, 0.8333, 0.424], ["N", 0.5, 0.0, 0.424], ["N", 0.6667, 0.3333, 0.424], ["N", 0.8333, 0.6667, 0.424], ["N", 0.8333, 0.1667, 0.424], ["Ga", 0.0, 0.5, 0.3817], ["Ga", 0.1667, 0.8333, 0.3817], ["Ga", 0.0, 0.0, 0.3817], ["Ga", 0.1667, 0.3333, 0.3817], ["Ga", 0.3333, 0.6667, 0.3817], ["Ga", 0.3333, 0.1667, 0.3817], ["Ga", 0.5, 0.5, 0.3817], ["Ga", 0.6667, 0.8333, 0.3817], ["Ga", 0.5, 0.0, 0.3817], ["Ga", 0.6667, 0.3333, 0.3817], ["Ga", 0.8333, 0.6667, 0.3817], ["Ga", 0.8333, 0.1667, 0.3817], ["N", 0.1667, 0.6667, 0.3679], ["N", 0.3333, 1.0, 0.3679], ["N", 0.1667, 0.1667, 0.3679], ["N", 0.3333, 0.5, 0.3679], ["N", 0.5, 0.8333, 0.3679], ["N", 0.5, 0.3333, 0.3679], ["N", 0.6667, 0.6667, 0.3679], ["N", 0.8333, 1.0, 0.3679], ["N", 0.6667, 0.1667, 0.3679], ["N", 0.8333, 0.5, 0.3679], ["N", 0.0, 0.8333, 0.3679], ["N", 1.0, 0.3333, 0.3679], ["H", 0.3333, 1.0, 0.3459], ["H", 0.1667, 0.1667, 0.3459], ["H", 0.3333, 0.5, 0.3459], ["H", 0.5, 0.8333, 0.3459], ["H", 0.6667, 0.6667, 0.3459], ["H", 0.6667, 0.1667, 0.3459], ["H", 0.8333, 0.5, 0.3459], ["H", 0.0, 0.8333, 0.3459], ["H", 1.0, 0.3333, 0.3459], ["Ga", 0.0021, 0.5011, 0.0029], ["Ga", 0.1767, 0.8291, 0.0023], ["Ga", 0.9962, 0.9899, 0.9986], ["Ga", 0.1696, 0.334, 0.0012], ["Ga", 0.3317, 0.6631, 0.002], ["Ga", 0.3291, 0.1626, 0.9983], ["Ga", 0.5041, 0.5041, 0.9984], ["Ga", 0.6667, 0.8403, 0.9979], ["Ga", 0.5052, 0.0051, 0.0001], ["Ga", 0.671, 0.3341, 0.0029], ["Ga", 0.8349, 0.6646, 0.0009], ["Ga", 0.8386, 0.1701, 0.9989], ["N", 0.1692, 0.6629, 0.0168], ["N", 0.3382, 0.0029, 0.0141], ["N", 0.1622, 0.161, 0.0127], ["N", 0.3369, 0.4992, 0.015], ["N", 0.4989, 0.8336, 0.0131], ["N", 0.4983, 0.3328, 0.0125], ["N", 0.6693, 0.673, 0.0127], ["N", 0.8354, 0.0007, 0.0129], ["N", 0.6723, 0.1677, 0.0147], ["N", 0.8357, 0.5013, 0.0158], ["N", 0.0055, 0.83, 0.0132], ["N", 0.0021, 0.3327, 0.0141], ["Ga", 0.1672, 0.6663, 0.0577], ["Ga", 0.3346, 0.0013, 0.0561], ["Ga", 0.166, 0.1654, 0.0555], ["Ga", 0.3341, 0.4998, 0.0565], ["Ga", 0.5002, 0.8335, 0.0558], ["Ga", 0.499, 0.3335, 0.0554], ["Ga", 0.6666, 0.6679, 0.0554], ["Ga", 0.8336, 0.0001, 0.0554], ["Ga", 0.6679, 0.1664, 0.0564], ["Ga", 0.8338, 0.5006, 0.0571], ["Ga", 0.0008, 0.8332, 0.0559], ["Ga", 0.9999, 0.3327, 0.0563], ["N", 0.0, 0.5, 0.0699], ["N", 0.1667, 0.8333, 0.0699], ["N", 0.0, 0.0, 0.0699], ["N", 0.1667, 0.3333, 0.0699], ["N", 0.3333, 0.6667, 0.0699], ["N", 0.3333, 0.1667, 0.0699], ["N", 0.5, 0.5, 0.0699], ["N", 0.6667, 0.8333, 0.0699], ["N", 0.5, 0.0, 0.0699], ["N", 0.6667, 0.3333, 0.0699], ["N", 0.8333, 0.6667, 0.0699], ["N", 0.8333, 0.1667, 0.0699], ["Ga", 0.0, 0.5, 0.1122], ["Ga", 0.1667, 0.8333, 0.1122], ["Ga", 0.0, 0.0, 0.1122], ["Ga", 0.1667, 0.3333, 0.1122], ["Ga", 0.3333, 0.6667, 0.1122], ["Ga", 0.3333, 0.1667, 0.1122], ["Ga", 0.5, 0.5, 0.1122], ["Ga", 0.6667, 0.8333, 0.1122], ["Ga", 0.5, 0.0, 0.1122], ["Ga", 0.6667, 0.3333, 0.1122], ["Ga", 0.8333, 0.6667, 0.1122], ["Ga", 0.8333, 0.1667, 0.1122], ["N", 0.1667, 0.6667, 0.126], ["N", 0.3333, 1.0, 0.126], ["N", 0.1667, 0.1667, 0.126], ["N", 0.3333, 0.5, 0.126], ["N", 0.5, 0.8333, 0.126], ["N", 0.5, 0.3333, 0.126], ["N", 0.6667, 0.6667, 0.126], ["N", 0.8333, 1.0, 0.126], ["N", 0.6667, 0.1667, 0.126], ["N", 0.8333, 0.5, 0.126], ["N", 0.0, 0.8333, 0.126], ["N", 1.0, 0.3333, 0.126], ["Ga", 0.1667, 0.6667, 0.1683], ["Ga", 0.3333, 1.0, 0.1683], ["Ga", 0.1667, 0.1667, 0.1683], ["Ga", 0.3333, 0.5, 0.1683], ["Ga", 0.5, 0.8333, 0.1683], ["Ga", 0.5, 0.3333, 0.1683], ["Ga", 0.6667, 0.6667, 0.1683], ["Ga", 0.8333, 1.0, 0.1683], ["Ga", 0.6667, 0.1667, 0.1683], ["Ga", 0.8333, 0.5, 0.1683], ["Ga", 0.0, 0.8333, 0.1683], ["Ga", 1.0, 0.3333, 0.1683], ["N", 0.0, 0.5, 0.1822], ["N", 0.1667, 0.8333, 0.1822], ["N", 0.0, 0.0, 0.1822], ["N", 0.1667, 0.3333, 0.1822], ["N", 0.3333, 0.6667, 0.1822], ["N", 0.3333, 0.1667, 0.1822], ["N", 0.5, 0.5, 0.1822], ["N", 0.6667, 0.8333, 0.1822], ["N", 0.5, 0.0, 0.1822], ["N", 0.6667, 0.3333, 0.1822], ["N", 0.8333, 0.6667, 0.1822], ["N", 0.8333, 0.1667, 0.1822], ["Ga", 0.0, 0.5, 0.2244], ["Ga", 0.1667, 0.8333, 0.2244], ["Ga", 0.0, 0.0, 0.2244], ["Ga", 0.1667, 0.3333, 0.2244], ["Ga", 0.3333, 0.6667, 0.2244], ["Ga", 0.3333, 0.1667, 0.2244], ["Ga", 0.5, 0.5, 0.2244], ["Ga", 0.6667, 0.8333, 0.2244], ["Ga", 0.5, 0.0, 0.2244], ["Ga", 0.6667, 0.3333, 0.2244], ["Ga", 0.8333, 0.6667, 0.2244], ["Ga", 0.8333, 0.1667, 0.2244], ["N", 0.1667, 0.6667, 0.2383], ["N", 0.3333, 1.0, 0.2383], ["N", 0.1667, 0.1667, 0.2383], ["N", 0.3333, 0.5, 0.2383], ["N", 0.5, 0.8333, 0.2383], ["N", 0.5, 0.3333, 0.2383], ["N", 0.6667, 0.6667, 0.2383], ["N", 0.8333, 1.0, 0.2383], ["N", 0.6667, 0.1667, 0.2383], ["N", 0.8333, 0.5, 0.2383], ["N", 0.0, 0.8333, 0.2383], ["N", 1.0, 0.3333, 0.2383], ["H", 0.3333, 1.0, 0.2603], ["H", 0.1667, 0.1667, 0.2603], ["H", 0.3333, 0.5, 0.2603], ["H", 0.5, 0.8333, 0.2603], ["H", 0.6667, 0.6667, 0.2603], ["H", 0.6667, 0.1667, 0.2603], ["H", 0.8333, 0.5, 0.2603], ["H", 0.0, 0.8333, 0.2603], ["H", 1.0, 0.3333, 0.2603], ["O", 0.2917, 0.902, 0.7523], ["Pr", 0.9539, 0.3561, 0.675], ["O", 0.5659, 0.8527, 0.7982], ["O", 0.6031, 0.802, 0.8962], ["Be", 0.6744, 0.1352, 0.6562], ["Be", 0.5209, 0.8442, 0.6557], ["Pr", 0.3162, 0.7809, 0.7953], ["O", 0.8858, 0.269, 0.812], ["Be", 0.8528, 0.7376, 0.8141], ["O", 0.7694, 0.3818, 0.7594], ["O", 0.3267, 0.142, 0.6502], ["Pr", 0.4782, 0.0286, 0.8655], ["O", 0.1211, 0.1104, 0.7843], ["Pr", 0.6623, 0.1174, 0.793], ["O", 0.4705, 0.4816, 0.6462], ["O", 0.1297, 0.579, 0.8198], ["Pr", 0.3343, 0.9522, 0.6767], ["Be", 0.3645, 0.5098, 0.7655], ["Be", 0.5921, 0.1394, 0.7174], ["Pr", 0.9082, 0.2193, 0.8607], ["O", 0.4319, 0.3809, 0.7076], ["O", 0.0244, 0.527, 0.9639], ["O", 0.4965, 0.2463, 0.8811], ["O", 0.5169, 0.5423, 0.7553], ["O", 0.6591, 0.341, 0.8211], ["O", 0.7049, 0.5353, 0.7166], ["O", 0.0593, 0.8378, 0.7056], ["O", 0.1987, 0.3557, 0.9615], ["Pr", 0.1359, 0.1566, 0.6775], ["Be", 0.2203, 0.1857, 0.7548], ["O", 0.9091, 0.4399, 0.8705], ["O", 0.2076, 0.9245, 0.843], ["O", 0.8168, 0.1389, 0.6442], ["O", 0.6763, 0.8591, 0.6477], ["O", 0.5779, 0.6738, 0.7063], ["O", 0.6937, 0.353, 0.9637], ["O", 0.1298, 0.3478, 0.7032], ["Be", 0.1669, 0.6468, 0.9515], ["O", 0.0078, 0.354, 0.7531], ["O", 0.5221, 0.5205, 0.8611], ["O", 0.48, 0.1716, 0.7041], ["O", 0.7019, 0.1404, 0.6955], ["Pr", 0.5432, 0.7365, 0.8473], ["O", 0.6783, 0.9233, 0.7292], ["Be", 0.8283, 0.0053, 0.6553], ["O", 0.8701, 0.0075, 0.8933], ["Pr", 0.6683, 0.7761, 0.7654], ["Be", 0.5551, 0.5301, 0.7224], ["Be", 0.1256, 0.3463, 0.7356], ["O", 0.1713, 0.6266, 0.684], ["Pr", 0.1483, 0.9043, 0.931], ["O", 0.4358, 0.0285, 0.8116], ["O", 0.3877, 0.7071, 0.6419], ["Pr", 0.1309, 0.3834, 0.7982], ["Pr", 0.8897, 0.4924, 0.8054], ["O", 0.6893, 0.2819, 0.6455], ["O", 0.5293, 0.9975, 0.6454], ["O", 0.1748, 0.1049, 0.8969], ["Pr", 0.0044, 0.939, 0.8623], ["Pr", 0.5086, 0.2004, 0.9323], ["O", 0.6675, 0.0628, 0.9125], ["O", 0.6792, 0.0095, 0.8562], ["O", 0.8964, 0.8934, 0.8107], ["O", 0.0051, 0.5238, 0.6418], ["Be", 0.4019, 0.0579, 0.753], ["O", 0.3667, 0.775, 0.8552], ["Pr", 0.0547, 0.1659, 0.9324], ["Be", 0.0696, 0.9371, 0.73], ["Pr", 0.5127, 0.3796, 0.7913], ["Be", 0.6964, 0.0534, 0.9472], ["Be", 0.992, 0.9649, 0.7841], ["O", 0.8456, 0.175, 0.9582], ["O", 0.9597, 0.9801, 0.6453], ["O", 0.2197, 0.8034, 0.9646], ["O", 0.3813, 0.1964, 0.7552], ["O", 0.3085, 0.6283, 0.9611], ["O", 0.8904, 0.6767, 0.8395], ["Pr", 0.7047, 0.4705, 0.8681], ["Be", 0.418, 0.2481, 0.7225], ["O", 0.8114, 0.6403, 0.9614], ["O", 0.4715, 0.8315, 0.6895], ["O", 0.0535, 0.3214, 0.8999], ["O", 0.166, 0.806, 0.6449], ["O", 0.9759, 0.9518, 0.9583], ["Pr", 0.1199, 0.6753, 0.8668], ["Be", 0.3341, 0.4985, 0.9577], ["O", 0.907, 0.4665, 0.7157], ["O", 0.5445, 0.032, 0.9607], ["O", 0.0145, 0.6658, 0.7698], ["O", 0.3785, 0.4885, 0.8028], ["Be", 0.1786, 0.1616, 0.8146], ["O", 0.7276, 0.4632, 0.9167], ["Pr", 0.1459, 0.68, 0.7298], ["O", 0.3248, 0.1892, 0.8227], ["Be", 0.7557, 0.0379, 0.706], ["O", 0.3009, 0.6138, 0.761], ["O", 0.8701, 0.0288, 0.6893], ["O", 0.6672, 0.8826, 0.9578], ["Be", 0.709, 0.9727, 0.8908], ["O", 0.7874, 0.6213, 0.6476], ["O", 0.1079, 0.2064, 0.8377], ["Be", 0.1182, 0.6568, 0.6559], ["Pr", 0.5839, 0.389, 0.6695], ["Pr", 0.7661, 0.7761, 0.9288], ["O", 0.9585, 0.7873, 0.8989], ["Pr", 0.9217, 0.4035, 0.9244], ["Be", 0.3108, 0.0413, 0.8229], ["Pr", 0.3441, 0.5453, 0.678], ["O", 0.9528, 0.8711, 0.756], ["O", 0.3648, 0.9654, 0.9091], ["O", 0.2397, 0.3452, 0.7557], ["Be", 0.5686, 0.8091, 0.7086], ["Be", 0.9175, 0.7229, 0.7675], ["Be", 0.7384, 0.4937, 0.949], ["Pr", 0.3235, 0.3003, 0.8686], ["Be", 0.8946, 0.3821, 0.7436], ["O", 0.5601, 0.0984, 0.7495], ["Be", 0.7807, 0.4691, 0.7307], ["Pr", 0.8308, 0.77, 0.6829], ["O", 0.3085, 0.1306, 0.9587], ["Pr", 0.4439, 0.8232, 0.9293], ["O", 0.1543, 0.0962, 0.7263], ["O", 0.485, 0.5259, 0.9592], ["O", 0.7796, 0.646, 0.787], ["O", 0.1511, 0.3392, 0.6473], ["O", 0.1537, 0.6554, 0.9164]]}, "structure_after_r2scan": {"lattice_angstrom": [[9.567, 5.524, 0.0], [-9.567, 5.524, 0.0], [0.0, 0.0, 46.288]], "sites_fractional": [["Ga", 0.0012, 0.5029, 0.6045], ["Ga", 0.1624, 0.8299, 0.6046], ["Ga", 0.9943, 0.9961, 0.6059], ["Ga", 0.1629, 0.3336, 0.6081], ["Ga", 0.3379, 0.6714, 0.604], ["Ga", 0.3281, 0.1614, 0.6099], ["Ga", 0.4941, 0.4976, 0.6077], ["Ga", 0.666, 0.8351, 0.6068], ["Ga", 0.4995, 0.9992, 0.6041], ["Ga", 0.6678, 0.3265, 0.6063], ["Ga", 0.8254, 0.6592, 0.6088], ["Ga", 0.8298, 0.1648, 0.603], ["N", 0.1686, 0.667, 0.5909], ["N", 0.3311, 0.9992, 0.5928], ["N", 0.1645, 0.1655, 0.594], ["N", 0.3294, 0.4977, 0.5925], ["N", 0.5046, 0.8372, 0.5905], ["N", 0.4982, 0.3293, 0.5947], ["N", 0.6623, 0.6655, 0.5937], ["N", 0.8309, 0.9983, 0.5911], ["N", 0.6639, 0.1643, 0.5903], ["N", 0.8301, 0.4976, 0.5927], ["N", 0.9924, 0.8277, 0.5931], ["N", 0.998, 0.3332, 0.5922], ["Ga", 0.1673, 0.6669, 0.5494], ["Ga", 0.3332, 0.0007, 0.5504], ["Ga", 0.1669, 0.1669, 0.5512], ["Ga", 0.3327, 0.4991, 0.5505], ["Ga", 0.5014, 0.8342, 0.5493], ["Ga", 0.4993, 0.3324, 0.5514], ["Ga", 0.6661, 0.6667, 0.5511], ["Ga", 0.8327, 0.9991, 0.5496], ["Ga", 0.6662, 0.1667, 0.549], ["Ga", 0.8325, 0.5001, 0.5504], ["Ga", 0.9981, 0.8321, 0.5506], ["Ga", 0.0008, 0.3337, 0.55], ["N", 0.0, 0.5, 0.5362], ["N", 0.1667, 0.8333, 0.5362], ["N", 0.0, 0.0, 0.5362], ["N", 0.1667, 0.3333, 0.5362], ["N", 0.3333, 0.6667, 0.5362], ["N", 0.3333, 0.1667, 0.5362], ["N", 0.5, 0.5, 0.5362], ["N", 0.6667, 0.8333, 0.5362], ["N", 0.5, 0.0, 0.5362], ["N", 0.6667, 0.3333, 0.5362], ["N", 0.8333, 0.6667, 0.5362], ["N", 0.8333, 0.1667, 0.5362], ["Ga", 0.0, 0.5, 0.4939], ["Ga", 0.1667, 0.8333, 0.4939], ["Ga", 0.0, 0.0, 0.4939], ["Ga", 0.1667, 0.3333, 0.4939], ["Ga", 0.3333, 0.6667, 0.4939], ["Ga", 0.3333, 0.1667, 0.4939], ["Ga", 0.5, 0.5, 0.4939], ["Ga", 0.6667, 0.8333, 0.4939], ["Ga", 0.5, 0.0, 0.4939], ["Ga", 0.6667, 0.3333, 0.4939], ["Ga", 0.8333, 0.6667, 0.4939], ["Ga", 0.8333, 0.1667, 0.4939], ["N", 0.1667, 0.6667, 0.4801], ["N", 0.3333, 1.0, 0.4801], ["N", 0.1667, 0.1667, 0.4801], ["N", 0.3333, 0.5, 0.4801], ["N", 0.5, 0.8333, 0.4801], ["N", 0.5, 0.3333, 0.4801], ["N", 0.6667, 0.6667, 0.4801], ["N", 0.8333, 1.0, 0.4801], ["N", 0.6667, 0.1667, 0.4801], ["N", 0.8333, 0.5, 0.4801], ["N", 0.0, 0.8333, 0.4801], ["N", 1.0, 0.3333, 0.4801], ["Ga", 0.1667, 0.6667, 0.4378], ["Ga", 0.3333, 1.0, 0.4378], ["Ga", 0.1667, 0.1667, 0.4378], ["Ga", 0.3333, 0.5, 0.4378], ["Ga", 0.5, 0.8333, 0.4378], ["Ga", 0.5, 0.3333, 0.4378], ["Ga", 0.6667, 0.6667, 0.4378], ["Ga", 0.8333, 1.0, 0.4378], ["Ga", 0.6667, 0.1667, 0.4378], ["Ga", 0.8333, 0.5, 0.4378], ["Ga", 0.0, 0.8333, 0.4378], ["Ga", 1.0, 0.3333, 0.4378], ["N", 0.0, 0.5, 0.424], ["N", 0.1667, 0.8333, 0.424], ["N", 0.0, 0.0, 0.424], ["N", 0.1667, 0.3333, 0.424], ["N", 0.3333, 0.6667, 0.424], ["N", 0.3333, 0.1667, 0.424], ["N", 0.5, 0.5, 0.424], ["N", 0.6667, 0.8333, 0.424], ["N", 0.5, 0.0, 0.424], ["N", 0.6667, 0.3333, 0.424], ["N", 0.8333, 0.6667, 0.424], ["N", 0.8333, 0.1667, 0.424], ["Ga", 0.0, 0.5, 0.3817], ["Ga", 0.1667, 0.8333, 0.3817], ["Ga", 0.0, 0.0, 0.3817], ["Ga", 0.1667, 0.3333, 0.3817], ["Ga", 0.3333, 0.6667, 0.3817], ["Ga", 0.3333, 0.1667, 0.3817], ["Ga", 0.5, 0.5, 0.3817], ["Ga", 0.6667, 0.8333, 0.3817], ["Ga", 0.5, 0.0, 0.3817], ["Ga", 0.6667, 0.3333, 0.3817], ["Ga", 0.8333, 0.6667, 0.3817], ["Ga", 0.8333, 0.1667, 0.3817], ["N", 0.1667, 0.6667, 0.3679], ["N", 0.3333, 1.0, 0.3679], ["N", 0.1667, 0.1667, 0.3679], ["N", 0.3333, 0.5, 0.3679], ["N", 0.5, 0.8333, 0.3679], ["N", 0.5, 0.3333, 0.3679], ["N", 0.6667, 0.6667, 0.3679], ["N", 0.8333, 1.0, 0.3679], ["N", 0.6667, 0.1667, 0.3679], ["N", 0.8333, 0.5, 0.3679], ["N", 0.0, 0.8333, 0.3679], ["N", 1.0, 0.3333, 0.3679], ["H", 0.3333, 1.0, 0.3459], ["H", 0.1667, 0.1667, 0.3459], ["H", 0.3333, 0.5, 0.3459], ["H", 0.5, 0.8333, 0.3459], ["H", 0.6667, 0.6667, 0.3459], ["H", 0.6667, 0.1667, 0.3459], ["H", 0.8333, 0.5, 0.3459], ["H", 0.0, 0.8333, 0.3459], ["H", 1.0, 0.3333, 0.3459], ["Ga", 0.0028, 0.5028, 0.0022], ["Ga", 0.1776, 0.831, 0.0017], ["Ga", 0.9964, 0.9923, 0.9977], ["Ga", 0.1693, 0.3348, 0.0011], ["Ga", 0.3315, 0.6647, 0.0015], ["Ga", 0.3297, 0.1643, 0.9982], ["Ga", 0.5032, 0.5034, 0.9982], ["Ga", 0.6652, 0.837, 0.9982], ["Ga", 0.5075, 0.0096, 0.0003], ["Ga", 0.6718, 0.3371, 0.0017], ["Ga", 0.834, 0.6665, 0.0003], ["Ga", 0.8387, 0.1716, 0.9993], ["N", 0.1698, 0.665, 0.0165], ["N", 0.339, 0.0046, 0.014], ["N", 0.1625, 0.1622, 0.0126], ["N", 0.3368, 0.501, 0.0146], ["N", 0.4988, 0.8361, 0.0129], ["N", 0.4989, 0.3334, 0.0125], ["N", 0.6679, 0.6712, 0.0132], ["N", 0.8349, 0.0011, 0.0126], ["N", 0.6741, 0.1719, 0.0146], ["N", 0.8362, 0.5033, 0.0151], ["N", 0.0058, 0.8322, 0.0126], ["N", 0.0028, 0.3347, 0.0141], ["Ga", 0.1672, 0.6664, 0.0574], ["Ga", 0.3346, 0.0013, 0.056], ["Ga", 0.1659, 0.1654, 0.0554], ["Ga", 0.3342, 0.5002, 0.0563], ["Ga", 0.5001, 0.8338, 0.0557], ["Ga", 0.4991, 0.3334, 0.0553], ["Ga", 0.6662, 0.6672, 0.0555], ["Ga", 0.8337, 0.0002, 0.0552], ["Ga", 0.668, 0.1674, 0.0564], ["Ga", 0.8337, 0.5008, 0.0567], ["Ga", 0.0006, 0.8333, 0.0555], ["Ga", 0.0001, 0.3331, 0.0562], ["N", 0.0, 0.5, 0.0699], ["N", 0.1667, 0.8333, 0.0699], ["N", 0.0, 0.0, 0.0699], ["N", 0.1667, 0.3333, 0.0699], ["N", 0.3333, 0.6667, 0.0699], ["N", 0.3333, 0.1667, 0.0699], ["N", 0.5, 0.5, 0.0699], ["N", 0.6667, 0.8333, 0.0699], ["N", 0.5, 0.0, 0.0699], ["N", 0.6667, 0.3333, 0.0699], ["N", 0.8333, 0.6667, 0.0699], ["N", 0.8333, 0.1667, 0.0699], ["Ga", 0.0, 0.5, 0.1122], ["Ga", 0.1667, 0.8333, 0.1122], ["Ga", 0.0, 0.0, 0.1122], ["Ga", 0.1667, 0.3333, 0.1122], ["Ga", 0.3333, 0.6667, 0.1122], ["Ga", 0.3333, 0.1667, 0.1122], ["Ga", 0.5, 0.5, 0.1122], ["Ga", 0.6667, 0.8333, 0.1122], ["Ga", 0.5, 0.0, 0.1122], ["Ga", 0.6667, 0.3333, 0.1122], ["Ga", 0.8333, 0.6667, 0.1122], ["Ga", 0.8333, 0.1667, 0.1122], ["N", 0.1667, 0.6667, 0.126], ["N", 0.3333, 1.0, 0.126], ["N", 0.1667, 0.1667, 0.126], ["N", 0.3333, 0.5, 0.126], ["N", 0.5, 0.8333, 0.126], ["N", 0.5, 0.3333, 0.126], ["N", 0.6667, 0.6667, 0.126], ["N", 0.8333, 1.0, 0.126], ["N", 0.6667, 0.1667, 0.126], ["N", 0.8333, 0.5, 0.126], ["N", 0.0, 0.8333, 0.126], ["N", 1.0, 0.3333, 0.126], ["Ga", 0.1667, 0.6667, 0.1683], ["Ga", 0.3333, 1.0, 0.1683], ["Ga", 0.1667, 0.1667, 0.1683], ["Ga", 0.3333, 0.5, 0.1683], ["Ga", 0.5, 0.8333, 0.1683], ["Ga", 0.5, 0.3333, 0.1683], ["Ga", 0.6667, 0.6667, 0.1683], ["Ga", 0.8333, 1.0, 0.1683], ["Ga", 0.6667, 0.1667, 0.1683], ["Ga", 0.8333, 0.5, 0.1683], ["Ga", 0.0, 0.8333, 0.1683], ["Ga", 1.0, 0.3333, 0.1683], ["N", 0.0, 0.5, 0.1822], ["N", 0.1667, 0.8333, 0.1822], ["N", 0.0, 0.0, 0.1822], ["N", 0.1667, 0.3333, 0.1822], ["N", 0.3333, 0.6667, 0.1822], ["N", 0.3333, 0.1667, 0.1822], ["N", 0.5, 0.5, 0.1822], ["N", 0.6667, 0.8333, 0.1822], ["N", 0.5, 0.0, 0.1822], ["N", 0.6667, 0.3333, 0.1822], ["N", 0.8333, 0.6667, 0.1822], ["N", 0.8333, 0.1667, 0.1822], ["Ga", 0.0, 0.5, 0.2244], ["Ga", 0.1667, 0.8333, 0.2244], ["Ga", 0.0, 0.0, 0.2244], ["Ga", 0.1667, 0.3333, 0.2244], ["Ga", 0.3333, 0.6667, 0.2244], ["Ga", 0.3333, 0.1667, 0.2244], ["Ga", 0.5, 0.5, 0.2244], ["Ga", 0.6667, 0.8333, 0.2244], ["Ga", 0.5, 0.0, 0.2244], ["Ga", 0.6667, 0.3333, 0.2244], ["Ga", 0.8333, 0.6667, 0.2244], ["Ga", 0.8333, 0.1667, 0.2244], ["N", 0.1667, 0.6667, 0.2383], ["N", 0.3333, 1.0, 0.2383], ["N", 0.1667, 0.1667, 0.2383], ["N", 0.3333, 0.5, 0.2383], ["N", 0.5, 0.8333, 0.2383], ["N", 0.5, 0.3333, 0.2383], ["N", 0.6667, 0.6667, 0.2383], ["N", 0.8333, 1.0, 0.2383], ["N", 0.6667, 0.1667, 0.2383], ["N", 0.8333, 0.5, 0.2383], ["N", 0.0, 0.8333, 0.2383], ["N", 1.0, 0.3333, 0.2383], ["H", 0.3333, 1.0, 0.2603], ["H", 0.1667, 0.1667, 0.2603], ["H", 0.3333, 0.5, 0.2603], ["H", 0.5, 0.8333, 0.2603], ["H", 0.6667, 0.6667, 0.2603], ["H", 0.6667, 0.1667, 0.2603], ["H", 0.8333, 0.5, 0.2603], ["H", 0.0, 0.8333, 0.2603], ["H", 1.0, 0.3333, 0.2603], ["O", 0.266, 0.9016, 0.7554], ["Pr", 0.948, 0.3443, 0.6757], ["O", 0.5693, 0.8802, 0.8006], ["O", 0.595, 0.826, 0.897], ["Be", 0.6633, 0.1429, 0.6559], ["Be", 0.517, 0.8526, 0.6555], ["Pr", 0.3284, 0.8122, 0.797], ["O", 0.8882, 0.3011, 0.8116], ["Be", 0.8487, 0.7588, 0.8144], ["O", 0.7643, 0.3705, 0.76], ["O", 0.3062, 0.1322, 0.6498], ["Pr", 0.472, 0.0371, 0.8653], ["O", 0.1142, 0.1292, 0.7856], ["Pr", 0.6577, 0.1596, 0.7924], ["O", 0.473, 0.4818, 0.6472], ["O", 0.1184, 0.6127, 0.815], ["Pr", 0.3227, 0.9466, 0.6765], ["Be", 0.3694, 0.538, 0.7672], ["Be", 0.5773, 0.141, 0.7176], ["Pr", 0.9018, 0.2383, 0.8596], ["O", 0.4398, 0.397, 0.7099], ["O", 0.0272, 0.5336, 0.9636], ["O", 0.4922, 0.2588, 0.8795], ["O", 0.5194, 0.5709, 0.7558], ["O", 0.6533, 0.3641, 0.8189], ["O", 0.7156, 0.5625, 0.7179], ["O", 0.0495, 0.8958, 0.701], ["O", 0.1951, 0.3566, 0.9613], ["Pr", 0.1337, 0.1534, 0.678], ["Be", 0.2164, 0.2048, 0.7569], ["O", 0.9063, 0.459, 0.8691], ["O", 0.2054, 0.9495, 0.8438], ["O", 0.8072, 0.1485, 0.6432], ["O", 0.6755, 0.8704, 0.6479], ["O", 0.5714, 0.6789, 0.7036], ["O", 0.6901, 0.3602, 0.9621], ["O", 0.1416, 0.3778, 0.7042], ["Be", 0.1654, 0.6538, 0.9505], ["O", 0.023, 0.3918, 0.7532], ["O", 0.5218, 0.5423, 0.8635], ["O", 0.4656, 0.1742, 0.7047], ["O", 0.691, 0.148, 0.6954], ["Pr", 0.539, 0.7551, 0.848], ["O", 0.6817, 0.9295, 0.7272], ["Be", 0.8268, 0.0217, 0.6544], ["O", 0.8632, 0.0134, 0.894], ["Pr", 0.6641, 0.8034, 0.7672], ["Be", 0.5598, 0.5497, 0.7231], ["Be", 0.1363, 0.3684, 0.7366], ["O", 0.1839, 0.679, 0.6867], ["Pr", 0.152, 0.9175, 0.9307], ["O", 0.434, 0.0568, 0.8131], ["O", 0.3853, 0.7123, 0.6419], ["Pr", 0.1325, 0.4159, 0.7991], ["Pr", 0.8808, 0.5158, 0.8017], ["O", 0.6773, 0.2885, 0.6461], ["O", 0.5214, 0.0027, 0.6449], ["O", 0.1731, 0.1229, 0.8976], ["Pr", 0.0051, 0.9609, 0.8626], ["Pr", 0.5037, 0.2141, 0.9306], ["O", 0.6792, 0.1038, 0.9118], ["O", 0.6785, 0.0295, 0.8573], ["O", 0.8955, 0.9151, 0.8122], ["O", 0.0193, 0.5242, 0.6439], ["Be", 0.3831, 0.0581, 0.7532], ["O", 0.3545, 0.7881, 0.8524], ["Pr", 0.0428, 0.1763, 0.9316], ["Be", 0.0541, 0.9678, 0.7294], ["Pr", 0.4973, 0.398, 0.7905], ["Be", 0.7007, 0.1036, 0.9453], ["Be", 0.9866, 0.9836, 0.7847], ["O", 0.8475, 0.1873, 0.9586], ["O", 0.9535, 0.9909, 0.645], ["O", 0.2231, 0.8102, 0.9639], ["O", 0.3742, 0.2056, 0.7564], ["O", 0.3103, 0.6317, 0.9602], ["O", 0.8861, 0.6918, 0.8388], ["Pr", 0.697, 0.4808, 0.8664], ["Be", 0.4149, 0.259, 0.7234], ["O", 0.8061, 0.6484, 0.9608], ["O", 0.4736, 0.8444, 0.689], ["O", 0.0432, 0.3341, 0.8995], ["O", 0.1547, 0.8094, 0.6437], ["O", 0.9772, 0.9607, 0.957], ["Pr", 0.1061, 0.6971, 0.8656], ["Be", 0.3319, 0.4979, 0.9576], ["O", 0.8969, 0.4594, 0.7136], ["O", 0.5518, 0.0485, 0.9607], ["O", 0.9397, 0.6396, 0.7544], ["O", 0.3853, 0.524, 0.8049], ["Be", 0.1707, 0.1857, 0.8153], ["O", 0.7201, 0.48, 0.9155], ["Pr", 0.1436, 0.6674, 0.7332], ["O", 0.3179, 0.2148, 0.8232], ["Be", 0.7498, 0.0501, 0.705], ["O", 0.3047, 0.6371, 0.7625], ["O", 0.8745, 0.0619, 0.6881], ["O", 0.6533, 0.8573, 0.9587], ["Be", 0.7071, 0.9931, 0.8912], ["O", 0.7902, 0.6289, 0.6483], ["O", 0.1049, 0.236, 0.8383], ["Be", 0.114, 0.6675, 0.6574], ["Pr", 0.603, 0.4136, 0.6733], ["Pr", 0.7685, 0.7891, 0.9274], ["O", 0.9701, 0.801, 0.8966], ["Pr", 0.9218, 0.4292, 0.9223], ["Be", 0.3083, 0.0683, 0.8238], ["Pr", 0.3454, 0.5498, 0.6773], ["O", 0.9412, 0.8919, 0.7561], ["O", 0.3682, 0.9786, 0.9096], ["O", 0.2466, 0.3698, 0.7588], ["Be", 0.5668, 0.8156, 0.7074], ["Be", 0.8857, 0.7343, 0.7627], ["Be", 0.7275, 0.5022, 0.9481], ["Pr", 0.321, 0.3192, 0.869], ["Be", 0.8876, 0.3816, 0.7421], ["O", 0.5381, 0.0879, 0.7493], ["Be", 0.8156, 0.5188, 0.7326], ["Pr", 0.8222, 0.7895, 0.6816], ["O", 0.3097, 0.1349, 0.9586], ["Pr", 0.4494, 0.8384, 0.9329], ["O", 0.1442, 0.1268, 0.7288], ["O", 0.4776, 0.5116, 0.9588], ["O", 0.7716, 0.6692, 0.7876], ["O", 0.1497, 0.3384, 0.648], ["O", 0.1436, 0.6645, 0.9156]]}, "definitions": "The barrier for holes is the channel's valence edge less the insulator's, and that for electrons is the insulator's conduction edge less the channel's. By our own rule, the glass's valence edge passes over one filled level for every 20 anions, which in oxides usually puts it 0.2 to 0.7 eV under the highest, and with nitrogen can put it further. Its conduction edge passes over up to as many empty levels that are spread over fewer than ten atoms.", "run_times": ["r²SCAN and HSE06 on the channel's crystal in our DFT code (4 atoms): 11 s on 16 vCPUs (Intel Xeon).", "melt, quench and vibrations of the glass with PET-MAD, 6 runs (108 atoms): 1,600 to 2,698 s each on 4 vCPUs (AMD EPYC).", "r²SCAN relaxation of the glass in our DFT code, 6 runs (108 atoms): 219 to 462 s each on 16 vCPUs (Intel Xeon).", "levels of the glass in our DFT code, once with HSE06 and twice with dielectric-dependent PBE0, 6 runs (108 atoms): 269 to 442 s each on 16 vCPUs (Intel Xeon).", "melt and quench of the insulator on the channel with PET-MAD, 10 runs (294 atoms): 1,311 to 3,150 s each on 16 vCPUs (AMD EPYC).", "r²SCAN relaxation of the stack in our DFT code, 10 runs (384 atoms): 523 to 1,218 s each on 16 vCPUs (Intel Xeon)."]}